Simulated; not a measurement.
{"molecule": "CuCp(py)", "what": "How (cyclopentadienyl)(pyridine)copper ionises, takes up an electron and breaks into ions, in the gas", "formula": "C10H10CuN", "ligands": {"Cp": "cyclopentadienyl", "py": "pyridine"}, "about": "Each species is calculated as one molecule in vacuum, in its lowest form found. Molecules are chosen to fill series, and some have never been made.", "series": ["The ions of MCp(py), in the gas", "The ions of Cu(py)X, in the gas", "The ions of CuCpL (L neutral), in the gas", "Ions by the loss of Cp from MCp(py), in the gas", "Ions by the loss of X from Cu(py)X, in the gas", "Ions by the loss of Cp from CuCpL (L neutral), in the gas", "Ions by the loss of py from MCp(py), in the gas", "Ions by the loss of py from Cu(py)X, in the gas", "Ions by the loss of L from CuCpL (L neutral), in the gas"], "method": {"program": "PySCF 2.15.1, with density fitting. Our own code converges most of its orbitals, by direct minimisation, moves the atoms, and does some of its sums in a faster order.", "structures": "Relaxed in ωB97X-D3(BJ) and def2-TZVP (def2-SVP on C and H past 12 atoms), with core potentials beyond Kr, and with diffuse s and p functions for an anion. Differences of its forces gave the harmonic vibrations. Hirshfeld's charges and spins rest on spherical, spin-restricted Hartree–Fock atoms in their ground configurations, with fractional fillings.", "search": "A neutral's shapes, conformers and spins were searched with the learned potential OrbMol-v2, and then with DFT. Each ion was relaxed in its likely spins, first in def2-SVP, from the neutral's structure, from forms that the potential proposed and, with up to 8 atoms, from stretched and bent ones. It's the lowest form that any start reached, even if its bonds changed. Other isomers weren't searched for, and may lie lower. For Cu(py), a low form with other bonds that the search had passed over was then tried in ωB97M-V. Whatever its spin, such a further form is given only if, with the shared terms, it's over 0.05 eV below the first in ωB97M-V, and below it in another functional too.", "energies": "Differences of single points on those structures, with all electrons and scalar relativity (X2C), in x2c-TZVPPall with diffuse s, p and d functions (on H, x2c-TZVPall with a diffuse s). Each electronic state is the lowest found in ωB97X-D3(BJ), and the other methods start from it. Open shells are unrestricted, and so is a singlet where that was found to lower it. The main method is ωB97M-V, whose VV10 term is added after convergence, and B2GP-PLYP is a double hybrid. Each species has the spin that is lowest in ωB97M-V, unless all three other functionals put another lower. PBE0, and r²SCAN more so, tend to spread a hole or an extra electron too widely, which makes such ions too stable. An anion counts only if it holds its electron, in ωB97M-V and at its own structure, since the energy of one that doesn't depends on the basis.", "shared_terms": "Every method's value includes the same spin–orbit shift, from two-component X2C with Boettger's screening, in a split-valence basis, with 30% exact and 70% non-collinear Slater exchange, whose spin part is scaled where a transition metal's spin would otherwise change. In tests that scaling itself lowered a state by up to 0.14 eV (2% of an ionisation energy), and which states had it isn't recorded. The shift can also miss much of a degenerate level's lowering, which matters most in small radicals of heavy metals. Adiabatic values and thresholds are for 0 K, with the same unscaled zero-point energies. Vertical ones have none. An affinity is positive where the anion lies below the neutral.", "neutrals_whose_search_was_refined_in_PBE0-D3(BJ)_in_dft": ["CuCp(py)", "Cp", "CuCp", "pyridine"]}, "checks_against_measurements": ["On 24 measured vertical ionisation energies of transition metals' compounds (d⁰ and d¹⁰ halides and oxides, metallocenes and two carbonyls), ωB97M-V is off by a mean of 0.22 eV (2.3%), which passes the limit of 5% that was set beforehand, as do its trends. It had no case like this one, so this counts as unchecked.", "On 23 measured adiabatic ionisation energies of transition metals' compounds (small oxides, carbonyls, Cp compounds and three monofluorides), ωB97M-V is off by a mean of 0.22 eV (2.9%), which passes the limit of 5% that was set beforehand, as do its trends. It had no case like this one, so this counts as unchecked.", "On 36 measured adiabatic electron affinities of transition metals' compounds (mostly oxides and carbonyls, with only two halides), ωB97M-V is off by a mean of 0.20 eV (9.8%), which passes the limit of 12% that was set beforehand, as do its trends. It had no case like this one, so this counts as unchecked.", "On 14 measured vertical detachment energies (two thirds of them of metal halides' closed-shell anions), ωB97M-V is off by a mean of 0.13 eV (2.7%), but that is too few to judge. It gave no value for 1 more. Its mean signed error is -2.0%, and its largest is 0.22 eV. Its differences between related molecules are 17% off, and 5 of the 5 that are clearly not zero have the right sign. The other methods' mean errors are PBE0-D3(BJ) 11.1% on 14, r²SCAN-D4 15.0% on 14, B2GP-PLYP-D3(BJ) 5.4% on 14, CCSD(T) 1.2% on 14.", "On 16 measured thresholds of dissociative ionisation (of halomethanes, three hydrides and three carbonyls), ωB97M-V is off by a mean of 0.25 eV (2.1%), which passes the limit of 3% that was set beforehand, as do its trends. It had no case like this one, so this counts as unchecked.", "Vertical affinities and the other thresholds have no check of their own."], "check_of_the_search": "120 of these molecules, of up to 25 atoms, were drawn at random and calculated again from other starts, with twice the search. Of 63 main-group ones, 59 kept their ionisation energies and adiabatic affinity within 0.05 eV (about 0.5% of an ionisation energy), and in 1 a value changed by over 0.2 eV or only one search found the ion. Of 57 with a transition metal, 54 kept their ionisation energies and adiabatic affinity within 0.05 eV (about 0.5% of an ionisation energy), and in none a value changed by over 0.2 eV or only one search found the ion.", "check_in_a_second_code": "Psi4 1.11 repeated ωB97M-V's single points for 56 small molecules drawn at random, from its own first guess and with no search for the electronic state. Of 99 adiabatic ionisation energies and affinities, 88 agree within 0.02 eV (about 0.2% of an ionisation energy, or 1% of an affinity), and 9 differ by over 0.1 eV. In 8 of those Psi4's total energies are the higher, as they would be if it stopped in a higher state. The median difference is 0.3 meV. ", "doubts": ["Some of these results are doubtful; see the notes after them."], "ionisation": {"vertical_ionisation_energy": {"eV": {"ωB97M-V": 6.6, "PBE0-D3(BJ)": 6.51, "r²SCAN-D4": 6.49, "B2GP-PLYP-D3(BJ)": 7.49}, "agreement": "They agree on its sign, and span 1.00 eV (15% of ωB97M-V's).", "of_which_eV": {"spin–orbit": -0.02}}, "adiabatic_ionisation_energy": {"eV": {"ωB97M-V": 6.51, "PBE0-D3(BJ)": 6.42, "r²SCAN-D4": 6.4, "B2GP-PLYP-D3(BJ)": 7.31}, "agreement": "They agree on its sign, and span 0.91 eV (14% of ωB97M-V's).", "of_which_eV": {"zero-point": -0.01, "spin–orbit": 0.0}}, "the_ion's_relaxation_from_the_neutral's_structure_in_ωB97M-V_eV": -0.1, "the_orbital_that_is_emptied_in_ωB97M-V": {"percent_on": {"C 2p": 70, "Cu 3d": 28}, "rms_radius_Å": 1.9, "without_that_electron_it_is_a": "doublet"}}, "attachment": {"vertical_electron_affinity": {"eV": {"ωB97M-V": 0.13, "PBE0-D3(BJ)": 0.19, "r²SCAN-D4": 0.15, "B2GP-PLYP-D3(BJ)": 0.03}, "agreement": "They leave its sign open, as one is within 0.05 eV of zero, and span 0.16 eV (123% of ωB97M-V's).", "of_which_eV": {"spin–orbit": 0.0}}, "adiabatic_electron_affinity": {"eV": {"ωB97M-V": 0.51, "PBE0-D3(BJ)": 0.6, "r²SCAN-D4": 0.58, "B2GP-PLYP-D3(BJ)": 0.46}, "agreement": "They agree on its sign, and span 0.14 eV (27% of ωB97M-V's).", "of_which_eV": {"zero-point": 0.15, "spin–orbit": 0.0}}, "anion's_vertical_detachment_energy": {"eV": {"ωB97M-V": 0.75, "PBE0-D3(BJ)": 0.79, "r²SCAN-D4": 0.75, "B2GP-PLYP-D3(BJ)": 0.62}, "agreement": "They agree on its sign, and span 0.17 eV (23% of ωB97M-V's).", "of_which_eV": {"spin–orbit": 0.0}}, "the_ion's_relaxation_from_the_neutral's_structure_in_ωB97M-V_eV": -0.23, "the_extra_electron's_orbital_in_the_relaxed_anion_in_ωB97M-V": {"percent_on": {"C 2p": 69, "N 2p": 26}, "rms_radius_Å": 2.1, "without_that_electron_it_is_a": "singlet"}}, "breaking": {"a_threshold_is": "The least energy that an electron has to bring, for two parts at rest in their lowest forms. An ion can appear later than that, since no barrier or rate of breaking is calculated, and attachment happens only at the molecule's resonances, which aren't calculated either. A negative threshold means that the step gives out energy. To break a bond into neutrals or an ion pair, an electron usually has to excite the molecule first, which can take several eV more than the energy given. Only the breaks that are listed were calculated, and another, such as one within a ligand or the loss of H2 or HX, may need less.", "breaks": [{"parts": [{"species": "Cu(py)", "name": "(pyridine)copper", "spins": {"Cu(py)": "doublet", "Cu(py)⁺": "singlet", "Cu(py)⁻": "singlet"}, "in_ωB97M-V_eV": {"adiabatic ionisation energy": 5.31, "adiabatic electron affinity, to Cu(py)⁻ (as loosely held pieces)": 0.86}, "notes": ["Cu(py)⁻ has 1 stretched or broken Cu–N bond (6.33 Å). Without the long bond, its pieces are Cu (Hirshfeld charge -0.82) and C5H5N (Hirshfeld charge -0.18).", "In the search's def2-SVP, the lowest form with the neutral's bonds is a triplet 0.1 eV higher, which may not be a minimum."]}, {"species": "Cp", "name": "cyclopentadienyl radical", "spins": {"Cp": "doublet", "Cp⁺": "triplet", "Cp⁻": "singlet"}, "in_ωB97M-V_eV": {"adiabatic ionisation energy": 8.32, "adiabatic electron affinity": 1.78}}], "thresholds": [{"bond dissociation energy at 0 K": "CuCp(py) → Cu(py) + Cp", "eV": {"ωB97M-V": 3.33, "PBE0-D3(BJ)": 3.2, "r²SCAN-D4": 3.31, "B2GP-PLYP-D3(BJ)": 3.44}, "agreement": "They agree on its sign, and span 0.24 eV (7% of ωB97M-V's).", "of_which_eV": {"zero-point": -0.14, "spin–orbit": 0.0}}, {"dissociative ionisation": "e⁻ + CuCp(py) → Cu(py)⁺ + Cp + 2 e⁻", "eV": {"ωB97M-V": 8.64, "PBE0-D3(BJ)": 8.66, "r²SCAN-D4": 9.02, "B2GP-PLYP-D3(BJ)": 8.82}, "agreement": "They agree on its sign, and span 0.38 eV (4% of ωB97M-V's).", "of_which_eV": {"zero-point": -0.11, "spin–orbit": 0.0}, "dissociation_energy_of_CuCp(py)⁺_into_these_in_ωB97M-V_eV": 2.13}, {"dissociative ionisation": "e⁻ + CuCp(py) → Cu(py) + Cp⁺ + 2 e⁻", "eV": {"ωB97M-V": 11.65, "PBE0-D3(BJ)": 11.44, "r²SCAN-D4": 11.51, "B2GP-PLYP-D3(BJ)": 11.63}, "agreement": "They agree on its sign, and span 0.21 eV (2% of ωB97M-V's).", "of_which_eV": {"zero-point": -0.06, "spin–orbit": 0.0}, "dissociation_energy_of_CuCp(py)⁺_into_these_in_ωB97M-V_eV": 5.14}, {"dissociative attachment": "e⁻ + CuCp(py) → Cu(py)⁻ (as loosely held pieces) + Cp", "eV": {"ωB97M-V": 2.47, "PBE0-D3(BJ)": 2.33, "r²SCAN-D4": 2.56, "B2GP-PLYP-D3(BJ)": 2.65}, "agreement": "They agree on its sign, and span 0.32 eV (13% of ωB97M-V's).", "of_which_eV": {"zero-point": -0.17, "spin–orbit": 0.0}, "dissociation_energy_of_CuCp(py)⁻_into_these_in_ωB97M-V_eV": 2.97}, {"dissociative attachment": "e⁻ + CuCp(py) → Cu(py) + Cp⁻", "eV": {"ωB97M-V": 1.55, "PBE0-D3(BJ)": 1.46, "r²SCAN-D4": 1.62, "B2GP-PLYP-D3(BJ)": 1.6}, "agreement": "They agree on its sign, and span 0.16 eV (10% of ωB97M-V's).", "of_which_eV": {"zero-point": -0.14, "spin–orbit": 0.0}, "dissociation_energy_of_CuCp(py)⁻_into_these_in_ωB97M-V_eV": 2.05}, {"ion pair": "e⁻ + CuCp(py) → Cu(py)⁺ + Cp⁻ + e⁻", "eV": {"ωB97M-V": 6.86, "PBE0-D3(BJ)": 6.93, "r²SCAN-D4": 7.33, "B2GP-PLYP-D3(BJ)": 6.98}, "agreement": "They agree on its sign, and span 0.47 eV (7% of ωB97M-V's).", "of_which_eV": {"zero-point": -0.11, "spin–orbit": 0.0}}]}, {"parts": [{"species": "CuCp", "name": "(cyclopentadienyl)copper", "spins": {"CuCp": "singlet", "CuCp⁺": "doublet", "CuCp⁻": "doublet"}, "in_ωB97M-V_eV": {"adiabatic ionisation energy": 7.52, "adiabatic electron affinity": 0.72}}, {"species": "pyridine", "name": "pyridine", "spins": {"pyridine": "singlet", "pyridine⁺": "doublet"}, "in_ωB97M-V_eV": {"adiabatic ionisation energy": 9.12}, "notes": ["No form of pyridine⁻ was found that holds its electron and lies less than 1 eV above pyridine, in ωB97X-D3(BJ) and without zero-point energy."]}], "thresholds": [{"bond dissociation energy at 0 K": "CuCp(py) → CuCp + pyridine", "eV": {"ωB97M-V": 1.52, "PBE0-D3(BJ)": 1.64, "r²SCAN-D4": 1.97, "B2GP-PLYP-D3(BJ)": 1.72}, "agreement": "They agree on its sign, and span 0.45 eV (30% of ωB97M-V's).", "of_which_eV": {"zero-point": -0.06, "spin–orbit": 0.0}}, {"dissociative ionisation": "e⁻ + CuCp(py) → CuCp⁺ + pyridine + 2 e⁻", "eV": {"ωB97M-V": 9.04, "PBE0-D3(BJ)": 9.08, "r²SCAN-D4": 9.31, "B2GP-PLYP-D3(BJ)": 9.32}, "agreement": "They agree on its sign, and span 0.28 eV (3% of ωB97M-V's).", "of_which_eV": {"zero-point": -0.12, "spin–orbit": 0.0}, "dissociation_energy_of_CuCp(py)⁺_into_these_in_ωB97M-V_eV": 2.53}, {"dissociative ionisation": "e⁻ + CuCp(py) → CuCp + pyridine⁺ + 2 e⁻", "eV": {"ωB97M-V": 10.65, "PBE0-D3(BJ)": 10.59, "r²SCAN-D4": 10.78, "B2GP-PLYP-D3(BJ)": 10.85}, "agreement": "They agree on its sign, and span 0.26 eV (2% of ωB97M-V's).", "of_which_eV": {"zero-point": -0.11, "spin–orbit": 0.0}, "dissociation_energy_of_CuCp(py)⁺_into_these_in_ωB97M-V_eV": 4.14}, {"dissociative attachment": "e⁻ + CuCp(py) → CuCp⁻ + pyridine", "eV": {"ωB97M-V": 0.8, "PBE0-D3(BJ)": 0.77, "r²SCAN-D4": 0.9, "B2GP-PLYP-D3(BJ)": 0.93}, "agreement": "They agree on its sign, and span 0.16 eV (20% of ωB97M-V's).", "of_which_eV": {"zero-point": -0.11, "spin–orbit": 0.0}, "dissociation_energy_of_CuCp(py)⁻_into_these_in_ωB97M-V_eV": 1.31}, {"ion pair": "e⁻ + CuCp(py) → CuCp⁻ + pyridine⁺ + e⁻", "eV": {"ωB97M-V": 9.92, "PBE0-D3(BJ)": 9.71, "r²SCAN-D4": 9.72, "B2GP-PLYP-D3(BJ)": 10.06}, "agreement": "They agree on its sign, and span 0.35 eV (4% of ωB97M-V's).", "of_which_eV": {"zero-point": -0.16, "spin–orbit": 0.0}}]}], "notes": ["In ωB97M-V the lowest dissociative ionisation here is e⁻ + CuCp(py) → Cu(py)⁺ + Cp + 2 e⁻, at 8.64 eV. It's the lowest in the other methods too.", "In ωB97M-V the lowest dissociative attachment here is e⁻ + CuCp(py) → CuCp⁻ + pyridine, at 0.80 eV. It's the lowest in the other methods too."]}, "structures": [{"species": "CuCp(py)", "spin": "singlet", "in_ωB97X-D3(BJ)": {"parts": [{"part": "Cu", "count": 1, "Hirshfeld_charge_e": 0.32}, {"part": "Cp", "count": 1, "distances_Å": {"Cu–C": [2.222, 2.226, 2.23, 2.237, 2.239]}, "Hirshfeld_charge_e": -0.49}, {"part": "py", "count": 1, "distances_Å": {"Cu–N": 1.933}, "Hirshfeld_charge_e": 0.17}], "angles_degrees": {"Cp–Cu–N": [178]}, "zero_point_energy_eV": 4.751, "atoms_Å": "Cu 0.000 0.000 0.000; C 1.566 1.234 0.997; C 0.300 1.846 1.232; C -0.502 0.929 1.972; C 0.268 -0.250 2.196; C 1.548 -0.061 1.593; H 2.413 1.690 0.481; H 0.009 2.852 0.927; H -1.516 1.109 2.332; H -0.052 -1.128 2.758; H 2.379 -0.767 1.619; C -1.566 -0.011 -2.392; C -2.089 -0.482 -3.591; C -1.691 -1.736 -4.053; C -0.782 -2.468 -3.291; C -0.309 -1.922 -2.102; N -0.691 -0.716 -1.657; H -1.848 0.965 -1.991; H -2.798 0.133 -4.151; H -2.083 -2.135 -4.992; H -0.438 -3.455 -3.608; H 0.404 -2.459 -1.474"}}, {"species": "CuCp(py)⁺", "spin": "doublet", "⟨S²⟩_in_ωB97M-V": 0.76, "starts_relaxed": {"by the learned potential": 26, "by DFT": 3}, "in_ωB97X-D3(BJ)": {"parts": [{"part": "Cu", "count": 1, "Hirshfeld_charge_e": 0.52, "Hirshfeld_spin": 0.33}, {"part": "Cp", "count": 1, "distances_Å": {"Cu–C": [2.16, 2.206, 2.24, 2.259, 2.29]}, "Hirshfeld_charge_e": 0.16, "Hirshfeld_spin": 0.65}, {"part": "py", "count": 1, "distances_Å": {"Cu–N": 1.934}, "Hirshfeld_charge_e": 0.32, "Hirshfeld_spin": 0.02}], "angles_degrees": {"Cp–Cu–N": [159]}, "zero_point_energy_eV": 4.741, "atoms_Å": "Cu 0.000 0.000 0.000; C 0.831 1.779 1.118; C -0.529 1.744 1.388; C -0.831 0.454 2.030; C 0.369 -0.273 2.158; C 1.400 0.514 1.563; H 1.387 2.596 0.659; H -1.258 2.528 1.182; H -1.817 0.139 2.373; H 0.491 -1.249 2.626; H 2.455 0.239 1.498; C -1.204 0.211 -2.585; C -1.839 -0.206 -3.747; C -2.181 -1.553 -3.879; C -1.874 -2.433 -2.841; C -1.238 -1.937 -1.711; N -0.907 -0.638 -1.584; H -0.921 1.255 -2.439; H -2.061 0.518 -4.534; H -2.682 -1.913 -4.782; H -2.123 -3.494 -2.900; H -0.981 -2.590 -0.874"}}, {"species": "CuCp(py)⁻", "spin": "doublet", "⟨S²⟩_in_ωB97M-V": 0.77, "starts_relaxed": {"by the learned potential": 22, "by DFT": 3}, "in_ωB97X-D3(BJ)": {"parts": [{"part": "Cu", "count": 1, "Hirshfeld_charge_e": 0.37, "Hirshfeld_spin": 0.02}, {"part": "Cp", "count": 1, "distances_Å": {"Cu–C": [2.122, 2.165, 2.595, 2.654, 2.879]}, "Hirshfeld_charge_e": -0.69, "Hirshfeld_spin": 0.0}, {"part": "py", "count": 1, "distances_Å": {"Cu–N": 1.899}, "Hirshfeld_charge_e": -0.68, "Hirshfeld_spin": 0.98}], "angles_degrees": {"Cp–Cu–N": [156]}, "zero_point_energy_eV": 4.6, "atoms_Å": "Cu 0.000 0.000 0.000; C 1.188 1.334 1.222; C 0.081 2.183 1.508; C -0.818 1.472 2.335; C -0.291 0.182 2.573; C 0.958 0.081 1.891; H 2.104 1.624 0.700; H -0.053 3.201 1.134; H -1.785 1.839 2.687; H -0.755 -0.605 3.172; H 1.675 -0.740 1.980; C -0.893 0.043 -2.750; C -1.525 -0.397 -3.886; C -2.277 -1.614 -3.882; C -2.315 -2.304 -2.630; C -1.660 -1.806 -1.532; N -0.924 -0.629 -1.536; H -0.321 0.975 -2.755; H -1.442 0.207 -4.796; H -2.791 -1.986 -4.771; H -2.871 -3.243 -2.524; H -1.693 -2.334 -0.575"}}], "notes_on_the_results": {"doubts": ["The double hybrid lies 0.89 eV outside the other functionals' range for the vertical ionisation energy (and over 0.6 eV for the adiabatic ionisation energy). Either side may be wrong, as where one determinant describes a species badly.", "CuCp⁻ keeps 1 imaginary mode, of up to 67i cm⁻¹, which pushing the atoms that way didn't remove."]}, "run_times": ["ωB97X-D3(BJ) relaxations of a neutral species, with its vibrations, and its single points in four functionals and with spin–orbit coupling, and its ions at that structure, its Hartree–Fock orbitals and its dipole in small fields, in PySCF (22 atoms): 1,089 s on 16 vCPUs (AMD EPYC).", "search over the ions' shapes, conformers and spins, with the learned potential OrbMol-v2, 5 runs (10 to 22 atoms): 26 to 119 s each on 4 vCPUs (AMD EPYC, Intel Xeon).", "ωB97X-D3(BJ) relaxations of a cation, with its vibrations, and its single points in four functionals and with spin–orbit coupling, in PySCF (22 atoms): 1,284 s on 16 vCPUs (AMD EPYC).", "ωB97X-D3(BJ) relaxations of an anion, with its vibrations, and its single points in four functionals and with spin–orbit coupling, in PySCF (22 atoms): 1,929 s on 16 vCPUs (AMD EPYC).", "search over shapes, conformers and spins, with the learned potential OrbMol-v2 (12 atoms): 35 s on 4 vCPUs (AMD EPYC).", "ωB97X-D3(BJ) relaxations of a neutral species, with its vibrations, and its single points in four functionals and with spin–orbit coupling, and its ions at that structure, its Hartree–Fock orbitals and its dipole in small fields, in PySCF, 2 runs (11 to 12 atoms): 721 to 1,515 s each on 8 vCPUs (AMD EPYC).", "ωB97X-D3(BJ) relaxations of a cation, with its vibrations, and its single points in four functionals and with spin–orbit coupling, in PySCF, 2 runs (11 to 12 atoms): 773 to 880 s each on 8 vCPUs (AMD EPYC).", "ωB97X-D3(BJ) relaxations of an anion, with its vibrations, and its single points in four functionals and with spin–orbit coupling, in PySCF, 2 runs (11 to 12 atoms): 577 to 1,567 s each on 8 vCPUs (AMD EPYC, Intel Xeon).", "ωB97X-D3(BJ) relaxations of a neutral species, with a single point in ωB97M-V, in PySCF (12 atoms): 132 s on 4 vCPUs (AMD EPYC).", "ωB97X-D3(BJ) relaxations of a neutral species, with its vibrations, and its single points in four functionals and with spin–orbit coupling, and its ions at that structure, its Hartree–Fock orbitals and its dipole in small fields, in PySCF, 2 runs (10 to 11 atoms): 519 to 590 s each on 4 vCPUs (AMD EPYC).", "ωB97X-D3(BJ) relaxations of a cation, with its vibrations, and its single points in four functionals and with spin–orbit coupling, in PySCF, 2 runs (10 to 11 atoms): 537 to 1,861 s each on 4 vCPUs (AMD EPYC, Intel Xeon).", "ωB97X-D3(BJ) relaxations of an anion, with its vibrations, and its single points in four functionals and with spin–orbit coupling, in PySCF (10 atoms): 441 s on 4 vCPUs (AMD EPYC).", "ωB97X-D3(BJ) relaxations of an anion, in PySCF (11 atoms): 216 s on 4 vCPUs (AMD EPYC)."]}